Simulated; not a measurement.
{"property": "migration barrier, by several methods", "host": "ZnTe", "host_structure": "zinc-blende", "defect": "interstitial As", "charge": 1, "unpaired_electrons": 0, "definition": "The highest point of the lowest path that was found on which the guest can travel without end in at least one direction, counted from the defect's lowest form (a form is a relaxed local minimum), at a fixed charge and spin. As for diffusion in equilibrium, the path needn't pass through that form, though a guest that starts there has to get out of it first. The guest may take a host atom's site while that atom stays beside it (within 3.3 Å for the lowest form, unless the path has a lower one, and about 4.7 Å on the way, or 0.3 Å more in the larger cell). It leaves out the energy to form the defect, and any trapping at others. That path is r²SCAN's, for travel in all three dimensions. A rough first look in r²SCAN tried the charges +3, +1, 0 and −1. This one was taken as the lowest of those over part of the gap. It needn't be the stable one at a given Fermi level.", "in_every_method": "The structures are r²SCAN's, in fixed supercells on the host's r²SCAN lattice, and the other methods' values are at those. A method shares the doubts of those that it builds on. There is no zero-point, thermal or spin–orbit term, and the two functionals have no added dispersion term. The values are for supercells with no spin polarisation, and a state with opposite moments on two parts of the defect can be lower. A charged cell has a uniform background, and no correction, which would nearly cancel in a barrier.", "check_against_measurements": "Only the two functionals were set against measurements of anything like this defect. The search can miss a lower form or path, which no later method would mend, and a measured barrier can include trapping or be along a harder direction.", "methods": [{"method": "r²SCAN", "program": "dft", "how": "Plane-wave PAW DFT, on the host's r²SCAN lattice, with the supercell fixed and all atoms free. Forms were relaxed from many starts and joined by climbing-image elastic bands, in r²SCAN at 420 eV, in 64 sites with 2×2×2 k-points. The search then went on from its low forms and hops in 128 sites with one mean-value k-point. In all it took 124 relaxations and 75 bands in r²SCAN. r²SCAN's barrier is from single points on the deciding structures, at 520 eV with 2×2×2 k-points. Those runs were made earlier, and aren't among the times below.", "known_error": "It missed 10 loosely measured barriers of interstitials, most in nitrides, by 0.43 eV on average (at worst 1.15 too low).", "barrier_eV": 0.73}, {"method": "HSE06", "program": "dft", "how": "r²SCAN's value, plus the change from r²SCAN to HSE06 in self-consistent single points, in 64 sites at 520 eV with 2×2×2 k-points.", "known_error": "With its own structures it did about as well as r²SCAN on those.", "barrier_eV": 0.77}, {"method": "RPA+ on r²SCAN's orbitals", "program": "dft", "how": "r²SCAN's value, plus the change from r²SCAN to exact exchange with random-phase correlation and a local short-range correction, evaluated once on r²SCAN's orbitals. That is for the whole cell of 64 sites at 500 eV, without the cores' correlation, at the one k-point (½, ½, 0).", "known_error": "It wasn't checked on this sort of defect, and was no nearer than r²SCAN to other guests' measured barriers. Another k-point moved its change by up to 0.24 eV in a test with a small gap, and by 0.03 or less in four others.", "doubts": ["Some of these results are doubtful; see the notes after them."], "barrier_eV": 0.81, "each_run_with_its_scf": ["36.4 minutes on 32 vCPUs, with 30 GiB", "41.4 minutes on 32 vCPUs, with 30 GiB"], "notes_on_the_results": {"doubts": ["r²SCAN's gap at that k-point is only 0.30 eV in one structure, and the RPA is unsure at small gaps."]}}, {"method": "RPA+ on HSE06's orbitals", "program": "dft", "how": "HSE06's value, plus the change from HSE06 to exact exchange with random-phase correlation and a local short-range correction, evaluated once on HSE06's orbitals. That is for the whole cell of 64 sites at 500 eV, without the cores' correlation, at the one k-point (½, ½, 0).", "known_error": "It wasn't checked on this sort of defect, and was no nearer than r²SCAN to other guests' measured barriers. Other k-points moved its change by up to 0.05 eV in five hops in Si and Ge.", "barrier_eV": 0.82, "each_run_with_its_scf": ["48.9 minutes on 32 vCPUs, with 39 GiB", "77.6 minutes on 32 vCPUs, with 39 GiB"]}, {"method": "CCSD(T) embedded in RPA+", "program": "dft", "how": "The value in RPA+ on HSE06's orbitals, plus the change when coupled cluster with singles, doubles and perturbative triples replaces it for a region around the defect, in the same cell and at the same k-point. It keeps about 8 to 11 virtual natural orbitals for each occupied one, with an MP2 correction for more. The rest of the crystal stays in RPA+.", "known_error": "It wasn't checked on this sort of defect, and was no nearer than r²SCAN to other guests' measured barriers. A larger region or more virtual orbitals moved it by up to 0.03 eV in five simple closed-shell hops.", "why_null": "It wasn't run, since a region of whole shells, with all the nearest neighbours of the atoms that change, would have over about 48 occupied orbitals, the limit that was set for these machines' memory.", "barrier_eV": null}], "structures": {"about": "r²SCAN's places in the smaller cell, in Å, of the atoms near the change, at the minimum and then at the saddle, where like atoms are paired by nearness. The saddle needn't lie beside the minimum, so the arrows needn't show a single hop, and an atom's periodic image may be nearer to the guest than the place that is shown.", "unit_cell_ang": [[6.114, 0.0, 0.0], [0.0, 6.114, 0.0], [0.0, 0.0, 6.114]], "supercell_ang": [[0.0, 0.0, 12.228], [12.228, 0.0, 0.0], [0.0, 12.228, 0.0]], "atoms": ["As 0.00 0.00 0.00 → 1.23 1.06 0.25", "Zn 0.66 -2.13 0.67 → 0.59 -1.16 0.89", "Te 2.39 0.72 -0.86 → 2.99 0.84 -1.51", "Te 2.35 -2.84 2.37 → 2.25 -2.64 2.26", "Te -1.02 -3.15 -1.00 → -0.79 -2.64 -0.77", "Zn 3.76 -1.16 -2.29 → 3.98 -1.40 -2.50", "Te -0.87 0.70 2.40 → -1.00 0.37 2.48", "Zn 3.89 2.06 0.87 → 3.99 2.12 0.83", "Zn 0.71 2.11 -2.43 → 0.65 2.11 -2.51"]}, "run_times": ["r²SCAN single point, in the DFT code, 2 runs (65 atoms): 31 s each on 16 vCPUs (AMD EPYC).", "HSE06 single point, in the DFT code, 2 runs (65 atoms): 253 to 256 s each on 16 vCPUs (AMD EPYC).", "RPA+ single point on r²SCAN's orbitals, in the DFT code, 2 runs (65 atoms): 2,183 to 2,486 s each on 32 vCPUs (AMD EPYC).", "RPA+ single point on HSE06's orbitals, in the DFT code, 2 runs (65 atoms): 2,932 to 4,657 s each on 32 vCPUs (AMD EPYC, Intel Xeon)."]}